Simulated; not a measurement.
{"film": "amorphous In–Ga oxide (In:Ga = 1:1)", "defect": "an oxygen vacancy", "method": "Plane-wave PAW DFT in VASP 6.6.1, with the potentials In_d, Ga_d_GW, Zn, O and H, at 450 eV, in a periodic amorphous cell of about 72 metal atoms, made self-consistent at the one k-point (¼, ¼, ¼). Each run begins with a rough one in PBEsol, which in a charged cell gives a BRMIX warning, as it starts from neutral atoms. Every run is a single point at a structure that r²SCAN relaxed in our DFT code, in a cell that a learned potential had quenched. A defect's structure is a minimum from a search about one site. It needn't be the lowest there, nor its charge the stable one. The cell has one defect for about 100 O, and a uniform background cancels any charge. Its O are matched to the perfect film's by the least movement, which also names any vacant site, and a distance from the defect is from the nearest of that site and its H. r²SCAN and LAK are meta-GGAs, and HSE06 is a screened hybrid. A shift is a core electron's binding energy, as XPS sees it, less its element's mean in the perfect cell. An initial-state shift has no hole, and is that of the depth of r²SCAN's 1s level, for the metals too. A shift with the hole comes from the cost in total energy of taking an electron from one atom's O 1s, In 3d, Ga 2p or Zn 2p shell and out of the cell, while the valence electrons relax, without spin, and the atoms and the other core electrons are held. That cost less the 1s level's depth is set against its mean over eight O, or two atoms of that metal, drawn at random from the perfect cell, and the difference is added to the initial-state shift. A defect's cell is aligned with the perfect one on the levels of the half of the atoms that lie furthest from the defect. The atoms described are any hydroxyl's O, the nearest metal to any H on metal and, where electrons are trapped, the nearby metal or pair of metals whose spheres gain most s electrons in r²SCAN. Beside an H, those must also match the metals that hold the electrons in our DFT code. If that leaves no O or no metal, the most changed one is added, which is that within 4 Å whose 1s level the defect moves most, up or down. In, Ga and Zn count as bonded to O within 2.65, 2.35 and 2.5 Å, and to H within 2.45, 2.2 and 2.25, and H to O within 1.3.", "film's_making": "The film is modelled by 8 cubic, periodic and stoichiometric cells of 180 atoms, with no surface and no hydrogen of their own. A learned potential cooled each from a melt, at 10 K/ps from 1,900 to 700 K, at no pressure. r²SCAN relaxed the cells to zero pressure, though a cube keeps a shear stress of about 1 GPa, and aged them: it put a vacancy (neutral, and +2) or a proton at each O, or a hydride beside each metal atom, relaxed, undid that and relaxed again, and kept any form that was over 0.04 eV lower with no O–O or metal–metal bond. A wider search can still find lower ones. A sputtered or ALD film isn't made so, and its structure may differ.", "known_errors": "An initial-state shift can have the wrong sign beside a defect: in our first 450 or so defects, r²SCAN's hole added 0.4 to 1.0 eV at a hydroxyl, and took 0.3 to 1.0 eV from a metal with trapped electrons, 0.2 ± 0.1 from a hydride's metal and 0.1 ± 0.2 from an O beside a vacancy. Beside a charged defect that was alone, with no free carriers, the shifts would be roughly 0.2 eV higher for each positive charge and lower for each negative one, which can be 100% of them, and that isn't added. The few drawn atoms leave the zero of the shifts with a hole unsure by about 0.04 eV, or 8% of a shift of 0.5 eV. In five defects' cells, a cutoff of 600 eV or four k-points moved r²SCAN's shifts by at most 0.01 eV, or 2% of their mean size. Between gases, such shifts were within about 5% of those of PySCF with all electrons, though each metal had only two or three gases. No larger cell was tried, and no second code has repeated a film.", "lab_check": "Against hydroxyls' measured O 1s shifts in eight crystalline hydroxides and oxyhydroxides, r²SCAN's were 14% (0.16 eV) off on average, mostly too small, which passes our bar of 25%. LAK's and HSE06's were 12% off. In amorphous InGaZnO₄, ZnGa₂O₄ and ZnAl₂O₄, seven separations of O 1s from a metal's line, less the same in that metal's own oxide, were 92% (0.23 eV) off in r²SCAN, which misses that bar, though the sources themselves scatter by 0.1 to 0.3 eV. The shifts of metal–metal bonds in GaSe and InSe had the right sign and were 33% too small, but are too few for a test. No shift at a vacancy or a hydride was checked.", "series": "XPS shifts: oxygen vacancies in amorphous In–Ga oxide (In:Ga = 1:1)", "cell": {"name": "cell 2, site 133", "atoms_with_no_defect": "In36 Ga36 O108", "side_Å": 13.21, "film's_density_g/cm³": 6.02}, "charge": "0", "metals_about_the_vacant_site_in_the_perfect_film": "InGa2", "atoms_within_4_Å_of_the_defect_or_described_below,_by_their_numbers_in_this_cell,_xyz_in_Å": "the vacant site: 0.00 0.00 0.00; Ga 50: -0.18 -1.66 -0.32; Ga 61: 0.08 0.54 -1.61; O 147: -0.38 1.33 1.82; In 10: -2.14 0.10 1.21; O 120: -1.16 -1.91 1.34; O 93: 2.00 -0.42 -1.79; O 85: 1.50 -2.46 0.00; O 141: 0.78 2.40 -1.43; In 12: 1.64 0.98 2.21; O 136: -1.68 1.54 -2.01; Ga 55: 2.89 -1.29 -0.33; O 168: 3.06 -0.20 1.27; O 100: -0.22 -2.74 -1.89; O 134: -3.33 0.09 -0.46; O 156: 0.11 0.10 -3.47; O 91: 1.83 3.05 1.42; O 99: -1.93 -0.12 3.31; Ga 60: 2.13 3.18 -0.38; Ga 54: -0.78 1.29 3.67; O 178: 0.70 -0.14 3.93", "about_this_form": ["The perfect film here is a lower form of the cell, to which the search for this defect led, though the drawn atoms are the first form's."], "atoms": [{"line": "O 1s of atom 120", "is": "the most changed O within 4 Å", "neighbours_(and_how_many_O_each_metal_has)": "Ga at 1.95 Å (3 O), In at 2.23 Å (6 O), In at 2.23 Å (6 O), In at 2.37 Å (6 O)", "from_the_defect_Å": 2.6, "in_the_perfect_film": "Ga at 1.81 Å (4 O), In at 2.11 Å (6 O), In at 2.16 Å (6 O)", "moved_from_there_Å": 0.45, "initial-state_shift_in_r²SCAN_eV": 0.11, "of_which_the_change_from_the_perfect_film_eV": 0.69, "shift_with_the_hole_eV": {"r²SCAN": -0.3, "LAK": -0.32, "HSE06": -0.31}}, {"line": "Ga 2p of atom 50", "is": "a metal with a share of the trapped electrons", "neighbours": "O at 1.88, 1.91 and 1.95 Å; nearest metal Ga at 2.56 Å", "from_the_defect_Å": 1.7, "in_the_perfect_film": "O at 1.81, 1.87, 1.90 and 1.91 Å; nearest metal Ga at 2.80 Å", "moved_from_there_Å": 0.41, "s_electrons_gained_in_r²SCAN": 0.09, "initial-state_shift_in_r²SCAN_eV": -0.08, "of_which_the_change_from_the_perfect_film_eV": 0.11, "shift_with_the_hole_eV": {"r²SCAN": -0.57, "LAK": -0.62, "HSE06": -0.6}}, {"line": "Ga 2p of atom 61", "is": "a metal with a share of the trapped electrons", "neighbours": "O at 1.92, 1.99, 2.06 and 2.16 Å; nearest metal Ga at 2.56 Å", "from_the_defect_Å": 1.7, "in_the_perfect_film": "O at 1.87, 1.92, 1.93, 1.95 and 2.00 Å; nearest metal Ga at 2.87 Å", "moved_from_there_Å": 0.42, "s_electrons_gained_in_r²SCAN": 0.09, "initial-state_shift_in_r²SCAN_eV": 0.13, "of_which_the_change_from_the_perfect_film_eV": 0.1, "shift_with_the_hole_eV": {"r²SCAN": -0.39, "LAK": -0.38, "HSE06": -0.42}}], "other_atoms_within_4_Å": {"columns": "the atom (and its neighbours), its distance from the defect in Å, its initial-state shift in r²SCAN, and the change in that from the perfect film, in eV", "rows": ["O 147 (In2Ga, was In3Ga) 2.29 -0.38 -0.67", "In 10 (6 O) 2.46 -0.06 -0.23", "O 93 (In2Ga2) 2.72 -0.21 -0.31", "O 85 (Ga3) 2.88 -0.62 -0.04", "O 141 (Ga3) 2.90 0.41 -0.12", "In 12 (5 O) 2.92 0.24 -0.03", "O 136 (InGa3) 3.04 -0.15 -0.04", "Ga 55 (5 O) 3.18 -0.28 -0.06", "O 168 (In3Ga) 3.32 0.42 0.05", "O 100 (InGa2) 3.33 -0.53 -0.11", "O 134 (In3, was In3Ga) 3.36 -0.56 -0.25", "O 156 (InGa2) 3.48 -0.47 0.00", "O 91 (In2Ga, was InGa2) 3.83 -0.02 -0.12", "O 99 (In3Ga, was In2Ga) 3.84 0.04 0.27", "Ga 60 (4 O) 3.84 0.21 -0.24", "Ga 54 (5 O) 3.97 0.26 -0.05", "O 178 (In3Ga) 3.99 0.09 -0.10"]}, "initial-state_shifts_in_r²SCAN_of_the_cell's_107_O": {"mean_change_from_the_perfect_film_of_the_13_within_4_Å_eV": -0.06, "greatest_eV": {"here": 0.85, "at_the_same_sites_in_the_perfect_film": 0.95}, "number_over_+0.8_eV": {"here": 2, "at_the_same_sites_in_the_perfect_film": 3}}, "mean_seconds_for_one_hole_on_16_vCPUs,_with_the_last_two_starting_from_r²SCAN's_orbitals": {"the start in PBEsol": 290, "r²SCAN": 460, "LAK": 506, "HSE06": 2681}, "run_times": ["r²SCAN ground state, with core levels and field gradients, in VASP, 2 runs (179 to 180 atoms): 497 to 723 s each on 16 vCPUs (AMD EPYC, Intel Xeon).", "single points with a core hole in r²SCAN, then LAK, then HSE06, in VASP, 3 runs (179 atoms): 3,552 to 4,695 s each on 16 vCPUs (AMD EPYC, Intel Xeon).", "LAK ground state, with core levels and field gradients, in VASP (179 atoms): 788 s on 16 vCPUs (AMD EPYC).", "HSE06 ground state, with core levels and field gradients, in VASP (179 atoms): 3,887 s on 16 vCPUs (AMD EPYC)."]}